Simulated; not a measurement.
{"formula": "Mn(BH4)2", "space_group": "I4_1/acd", "property": "altermagnetism and spin splitting", "method": {"name": "r²SCAN", "program": "dft", "known_error": "Its classing of a given order agreed with a second analysis for all 137 antiferromagnets in our tests, and r²SCAN overstated the largest splitting by 40% in the one metal that we set against photoemission (Yang et al., arXiv:2405.12575)."}, "notes": ["These values belong to the calculated collinear order, which may well not be the real one, and another order would have others.", "In the calculated order, spins are opposed in half of the Mn–Mn pairs at 4.87 Å and in all at 5.42 Å. The real crystal's pattern can be another.", "The remaining notes are on the crystal's structure and ground state.", "r²SCAN can choose the wrong magnetic order, or give one to a crystal that really has none."], "caution": "The crystal's structure or ground state is in some doubt; see the notes after the results.", "values": {"is_altermagnet": true, "largest_spin_moment_within_a_sphere_μB": 3.95, "wave_type": "g", "mean_splitting_in_the_top_1_eV_of_filled_states_eV": 0.012, "mean_splitting_in_the_bottom_1_eV_of_empty_states_eV": 0.011, "largest_splitting_in_those_filled_states_eV": 0.08, "is_clearly_below_other_sorts_of_order": false, "best_other_order_less_best_altermagnet_meV_per_magnetic_atom": 0.2}, "structure": {"origin_choice": 2, "cell": {"a": 7.661, "c": 12.021}, "sites": [["Mn", "8a", 0, 0.25, 0.375], ["B", "16e", 0.0209, 0, 0.25], ["H", "32g", 0.0748, 0.0073, 0.8317], ["H", "32g", 0.1149, 0.1275, 0.2376]], "relaxed_in": "r²SCAN", "starting_structure": "a calculated one from the Materials Project"}, "ground_state": {"method": "r²SCAN", "program": "dft", "energy_above_hull_meV_per_atom": 0, "magnetic_order": "antiferromagnetic"}, "notes_on_the_results": {"notes": ["It is an altermagnet, of g-wave type. No translation or inversion takes one spin's atoms to the other's, but a twofold rotation does. So the two spins' bands are split, with a sign that changes across four surfaces through Γ. Of the orders that were searched, the best that isn't an altermagnet lies within 0.5 meV per Mn of it, which is too close to rank. An order that alternates from cell to cell is no altermagnet. For each of the 3 distinct ways to double the cell, the one that is most like this order was also run, with no atom moved from this order's own relaxed structure. The lowest of those, which alternates across the (101) planes, lies 10 meV per Mn higher. The energy that is given for the best other order counts the lowest of the doubled cells too.", "The splittings leave out spin–orbit coupling, and are between each band and the same band of the other spin at its k-point. A mean splitting is over a mesh of 251 k-points that is skewed to keep off the planes where symmetry allows no splitting. The largest splitting found in the top 1 eV of the filled states is 0.080 eV, between −0.55 and −0.47 eV from the valence top, at a point near k = (0.59, 0.18, 0.14). Bands are paired in order of energy, which understates a splitting where they cross. Here k is in the reciprocal axes of the conventional cell.", "The remaining notes are on the crystal's structure and ground state.", "The crystal's relaxation began in space group Fddd with 44 atoms in the primitive cell, and ended within 0.03 Å of the higher symmetry of space group I4_1/acd.", "Without a U, the gap in r²SCAN of a compound with moments on an open d shell can be several times too narrow."]}, "run_times": {"this_property": ["r²SCAN single point with band energies (44 atoms, 5×5×5 k-mesh, bands at 125 k-points, spin-polarised): 61 s on 16 vCPUs (Intel Xeon).", "r²SCAN single point, 4 runs (spin-polarised): from 13 s (44 atoms, 4×4×4 k-mesh) to 35 s (88 atoms, 32 k-points) on 16 vCPUs, summing to 93 s.", "Together these used 41 vCPU-minutes."]}}